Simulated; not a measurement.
{"formula": "C26H30Co2N16O6", "space_group": "P-1", "property": "orbital make-up of the electronic states", "method": {"name": "r²SCAN+rVV10, with Löwdin's projections of the states", "program": "our DFT code", "known_error": "In our tests on 61 crystals, our DFT code and VASP agreed within 0.05 eV on a centre and 1 point on a share nine times in ten, but another choice of orbitals often changes a share by 10 to 60% of itself, and typically moves a centre by 0.1 eV, or by 0.3 for an early metal's d and 0.7 for a metal's p."}, "notes": ["Our DFT code projects the states on free atoms' orbitals, made orthogonal by Löwdin's method, and our own script averages over energy, so counts and shares are approximate.", "A shell's centre is the mean energy of the middle 80% of its filled states, over all its element's atoms, and its marks are the means around their 10% and 90% points. Its count includes its share of the bonds, so a formally empty shell has one too.", "What a shell has below the lowest energy that is counted, as in the 2s bands of N, O and F, is left out, so its count can be short.", "Energies are from the valence-band top, and states are counted down to −12 eV. A shell may have gaps between its marks, so its centre is a mean and needn't be a level. Weight in a distant band can pull a mark far out, and the centre too.", "The shares of the highest filled and the lowest empty state are means over any states that are degenerate with them. Those within 0.3 eV can differ, since a flatter band nearby can outweigh that state.", "The rest of the states lies in shells that aren't named, such as most elements' outer s, or in no orbital, as between the atoms. Most metals' empty p shells aren't projected on, so their neighbours' counts and shares take in part of that weight.", "The remaining notes are on the crystal's structure and ground state.", "r²SCAN makes azides too stable beside N₂. So an azide can seem stable though the real one would release energy by giving off N₂.", "Without a U, the gap in r²SCAN+rVV10 of a compound with moments on an open d shell can be several times too narrow.", "r²SCAN+rVV10 can choose the wrong magnetic order, or give one to a crystal that really has none."], "caution": "The crystal's structure or ground state is in some doubt; see the notes after the results.", "values": {"filled_shells": {"Co 3d": {"electrons_per_atom": 7.3, "centre_eV": -2.0, "lower_mark_eV": -5.0, "upper_mark_eV": -0.1}, "C 2p": {"electrons_per_atom": 2.6, "centre_eV": -6.48, "lower_mark_eV": -9.9, "upper_mark_eV": -3.2}, "O 2p": {"electrons_per_atom": 4.7, "centre_eV": -4.62, "lower_mark_eV": -8.5, "upper_mark_eV": -1.8}, "N 2p": {"electrons_per_atom": 3.1, "centre_eV": -5.69, "lower_mark_eV": -8.7, "upper_mark_eV": -1.4}, "H 1s": {"electrons_per_atom": 0.6, "centre_eV": -6.85, "lower_mark_eV": -10.0, "upper_mark_eV": -4.2}}, "shares_within_0.3_eV_of_the_valence_band_top_percent": {"Co 3d": 78, "N 2p": 16, "O 2p": 3, "C 2p": 2, "the rest": 1}, "shares_within_0.3_eV_of_the_conduction_band_bottom_percent": {"C 2p": 65, "N 2p": 19, "O 2p": 9, "Co 3d": 2, "H 1s": 1, "the rest": 3}, "shares_of_the_highest_filled_state_percent": {"Co 3d": 84, "N 2p": 8, "O 2p": 8}, "shares_of_the_lowest_empty_state_percent": {"C 2p": 67, "N 2p": 18, "O 2p": 10, "H 1s": 1, "the rest": 4}, "other_spins_edge_below_the_valence_band_top_eV": 0.25, "other_spins_edge_above_the_conduction_band_bottom_eV": 0.0, "top_and_bottom_have_opposite_spins": true}, "structure": {"cell": {"a": 6.299, "b": 11.83, "c": 11.893, "alpha": 113.8, "beta": 92.69, "gamma": 106.19}, "sites": [["Co", "1a", 0, 0, 0], ["Co", "1d", 0.5, 0, 0], ["C", "2i", 0.007, 0.2378, 0.4498], ["C", "2i", 0.1819, 0.9971, 0.611], ["C", "2i", 0.2321, 0.8332, 0.42], ["C", "2i", 0.2211, 0.3079, 0.8228], ["C", "2i", 0.2774, 0.4055, 0.7839], ["C", "2i", 0.3347, 0.1774, 0.9238], ["C", "2i", 0.3406, 0.5382, 0.1356], ["C", "2i", 0.3634, 0.5405, 0.4395], ["C", "2i", 0.3884, 0.6371, 0.098], ["C", "2i", 0.3849, 0.5817, 0.5678], ["C", "2i", 0.39, 0.2852, 0.8824], ["C", "2i", 0.4526, 0.4102, 0.2315], ["C", "2i", 0.4788, 0.4585, 0.3709], ["O", "2i", 0.1353, 0.1383, 0.9382], ["O", "2i", 0.2075, 0.7216, 0.3406], ["O", "2i", 0.4946, 0.1383, 0.9394], ["N", "2i", 0.0907, 0.6568, 0.83], ["N", "2i", 0.1332, 0.8627, 0.5203], ["N", "2i", 0.1333, 0.7674, 0.8575], ["N", "2i", 0.1797, 0.881, 0.8839], ["N", "2i", 0.3045, 0.0781, 0.1305], ["N", "2i", 0.3311, 0.0758, 0.2303], ["N", "2i", 0.362, 0.0758, 0.3264], ["N", "2i", 0.506, 0.5187, 0.1934], ["H", "2i", -0.0055, 0.332, 0.5116], ["H", "2i", 0.0502, 0.7849, 0.6474], ["H", "2i", 0.0257, 0.0139, 0.6372], ["H", "2i", 0.0467, 0.2498, 0.8067], ["H", "2i", 0.1823, 0.2411, 0.4603], ["H", "2i", 0.1541, 0.427, 0.7365], ["H", "2i", 0.1726, 0.4735, 0.1238], ["H", "2i", 0.2598, 0.5741, 0.3932], ["H", "2i", 0.2946, 0.017, 0.6943], ["H", "2i", 0.2548, 0.6546, 0.0536], ["H", "2i", 0.2809, 0.349, 0.1852], ["H", "2i", 0.2618, 0.0626, 0.5705], ["H", "2i", 0.3371, 0.9202, 0.4121], ["H", "2i", 0.2951, 0.6456, 0.621], ["H", "2i", 0.4345, 0.6452, 0.8055]], "relaxed_in": "r²SCAN+rVV10", "starting_structure": "a measured one from the Crystallography Open Database"}, "ground_state": {"method": "r²SCAN+rVV10", "program": "our DFT code", "energy_above_hull_meV_per_atom": 272, "magnetic_order": "ferromagnetic", "kind_of_order_is_decided_in_this_method": false}, "notes_on_the_results": {"notes": ["The remaining notes are on the crystal's structure and ground state.", "Its volume ends 7% smaller than in the measured structure from which it began. The calculation leaves out thermal and zero-point expansion.", "The magnetic order is undecided, since the lowest states are too close to rank with confidence."]}, "run_times": {"this_property": ["Our DFT code, r²SCAN+rVV10 single point with density of states, with its SCF unconverged (80 atoms, 45 k-points, 324-point k-mesh for the density of states, spin-polarised): 6.7 min on 16 vCPUs (AMD EPYC).", "Our DFT code, r²SCAN+rVV10 single point with density of states (80 atoms, 45 k-points, 324-point k-mesh for the density of states, spin-polarised): 15 min on 32 vCPUs (AMD EPYC).", "Together these used 9.5 vCPU-hours."]}}